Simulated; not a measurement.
{"formula": "Bi2Te3", "space_group": "R-3m", "property": "the elastic constants, and the bulk, shear and Young's moduli, in a hybrid", "method": {"name": "small strains in a hybrid, starting from the crystal as relaxed in r²SCAN0", "program": "dft", "run_in": "r²SCAN0", "as_run": ["The DFT code strained the relaxed crystal in r²SCAN0. Its stresses are corrected for a coarse k-mesh by runs of r²SCAN."], "by_quantity": ["bulk modulus: r²SCAN0, Hill's mean"], "in_general": "The crystal is strained slightly along each independent direction, in the hybrid that relaxed it and its own magnetic order. Each cell's atoms are relaxed on a coarse k-mesh, and r²SCAN's change of stress on a fine one corrects for that, except in a magnetic or correlated insulator, or where a strain nearly closes r²SCAN's gap. The moduli are Hill's means at 0 K. The DFT code relaxes the crystal and each strained cell's atoms, and gives the stresses. Our own scripts combine them and fit the constants."}, "notes": ["The DFT code strained the relaxed crystal in r²SCAN0. Its stresses are corrected for a coarse k-mesh by runs of r²SCAN."], "caution": "Some of these results are doubtful; see the notes after them.", "values": {"bulk_modulus_in_GPa": 21, "shear_modulus_in_GPa": 13, "Young's_modulus_in_GPa": 32}, "structure": {"cell": {"a": 4.38, "c": 32.559}, "sites": [["Bi", "6c", 0, 0, 0.3961], ["Te", "3a", 0, 0, 0], ["Te", "6c", 0, 0, 0.2187]], "relaxed_in": "r²SCAN0", "starting_structure": "a measured one from the Crystallography Open Database"}, "notes_on_the_results": {"notes": ["Elastic constants in GPa (atoms relaxed under strains of about 1%, x along a and y in the plane of a and b): C₁₁ = 66.3, C₁₂ = 17.9, C₁₃ = 9.9, C₃₃ = 17.6, C₄₄ = 7.7, C₁₄ = −4.0.", "A polycrystal, by Hill's mean: bulk modulus 20.6 GPa, shear modulus 12.8 GPa, Young's modulus 31.8 GPa, Poisson's ratio 0.24. The crystal is so anisotropic that the mean is only a rough guide, since Reuss's and Voigt's bounds put the bulk modulus between 16.1 and 25.1 GPa and the shear modulus between 10.1 and 15.4 GPa.", "Held at the hybrid's lattice and not its own, and with its atoms relaxed, r²SCAN gives a bulk modulus of 22.0 GPa and a shear modulus of 13.6 GPa."]}, "run_times": {"this_calculation": ["r²SCAN relaxation in a fixed cell for the elastic constants (5 atoms, 392 k-points, 4 steps): 56 s on 4 vCPUs (Intel Xeon).", "r²SCAN relaxation in a fixed cell for the elastic constants, 4 runs (5 atoms, 392 k-points): from 19 s (4 steps) to 46 s (6 steps) on 16 vCPUs, summing to 2.3 min.", "r²SCAN0 relaxation in a fixed cell for the elastic constants, 4 runs (5 atoms, 50 k-points): from 75 s (1 step) to 3.3 min (3 steps) on 16 vCPUs, summing to 10 min.", "r²SCAN single point for the elastic constants, 8 runs (5 atoms): from 3 s (50 k-points) to 12 s (392 k-points) on 4 vCPUs, summing to 59 s.", "Together these used 3.4 vCPU-hours."]}}